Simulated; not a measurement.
{"formula": "Mg2Ni2AgZn5", "space_group": "P4/mbm", "property": "orbital make-up of the electronic states", "method": {"name": "r²SCAN, with Löwdin's projections of the states", "program": "our DFT code", "known_error": "In our tests on 61 crystals, our DFT code and VASP agreed within 0.05 eV on a centre and 1 point on a share nine times in ten, but another choice of orbitals often changes a share by 10 to 60% of itself, and typically moves a centre by 0.1 eV, or by 0.3 for an early metal's d and 0.7 for a metal's p."}, "notes": ["Our DFT code projects the states on free atoms' orbitals, made orthogonal by Löwdin's method, and our own script averages over energy, so counts and shares are approximate.", "A shell's centre is the mean energy of the middle 80% of its filled states, over all its element's atoms, and its marks are the means around their 10% and 90% points. Its count includes its share of the bonds, so a formally empty shell has one too.", "In our tests against measurement (in arXiv:1505.05245 and arXiv:2007.11150), r²SCAN put the d states of Zn and Cd 1.6 to 3.2 eV too high.", "Energies are from the Fermi level, and states are counted down to −12 eV, or −17 for Zn 3d. A shell may have gaps between its marks, so its centre is a mean and needn't be a level. Weight in a distant band can pull a mark far out, and the centre too.", "Densities of states are of both spins, and are converged to about 5%, except beside narrow peaks and in dips. Those at the Fermi level are averaged over about 0.1 eV, so beside a steep edge they take in its tail."], "caution": "Some of these results are doubtful; see the notes after them.", "structure": {"cell": {"a": 8.725, "c": 3.876}, "sites": [["Mg", "4g", 0.1747, 0.6747, 0], ["Ni", "4g", 0.3823, 0.8823, 0], ["Ag", "2a", 0, 0, 0], ["Zn", "2c", 0, 0.5, 0.5], ["Zn", "8j", 0.0735, 0.2084, 0.5]], "relaxed_in": "r²SCAN", "starting_structure": "a calculated one from the Alexandria database"}, "values": {"filled_shells": {"Ni 3d": {"electrons_per_atom": 9.1, "centre_eV": -1.87, "lower_mark_eV": -3.0, "upper_mark_eV": -1.0}, "Ag 4d": {"electrons_per_atom": 9.9, "centre_eV": -5.47, "lower_mark_eV": -6.7, "upper_mark_eV": -4.6}, "Zn 3d": {"electrons_per_atom": 10.0, "centre_eV": -7.71, "lower_mark_eV": -8.1, "upper_mark_eV": -7.2}}, "states_at_the_fermi_level_per_eV_per_atom": 0.38, "mean_states_per_eV_per_atom_in_ranges_from_the_fermi_level": {"−1.5 to 0 eV": 0.5, "−0.3 to 0 eV": 0.34, "0 to 0.3 eV": 0.39, "0 to 1.5 eV": 0.31}, "shares_at_the_fermi_level_percent": {"Ni 3d": 26, "Ag 4d": 1, "Zn 3d": 1, "the rest": 72}, "states_at_the_fermi_level_per_eV_per_atom_of_its_element": {"Ni 3d": 0.49, "Ag 4d": 0.051, "Zn 3d": 0.008}}, "ground_state": {"method": "r²SCAN", "program": "our DFT code", "energy_above_hull_meV_per_atom": 72, "magnetic_order": "none"}, "notes_on_the_results": {"notes": ["Within 1.5 eV of the Fermi level the density of states, per eV and atom and averaged over about 0.1 eV, is highest (1.62) at the lower end of that range. Within 1.5 eV of the Fermi level it is lowest (0.22) at the upper end of that range.", "The rest of the states lies in shells that aren't named, such as most elements' outer s, or in no orbital, as between the atoms. At the Fermi level it is so large that the named shells are a poor description. Most metals' empty p shells aren't projected on, so their neighbours' counts and shares take in part of that weight."]}, "run_times": {"this_property": ["Our DFT code, r²SCAN single point with density of states (20 atoms, 144 k-points, 1,088-point k-mesh for the density of states): 61 s on 16 vCPUs (Intel Xeon)."]}}